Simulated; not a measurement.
{"formula": "La3S4", "space_group": "I-43d", "property": "electron–phonon coupling and superconductivity", "method": {"name": "Harmonic phonons and their coupling to the electrons by linear response in r²SCAN, without spin–orbit coupling, and then the isotropic Eliashberg equations, with an assumed μ* of 0.13, the conventional value (arXiv:cond-mat/9604124), which we take at the phonons' root mean square energy", "program": "dft", "known_error": "In our tests on 39 superconductors it gave 0.3 to 5.5 times the measured transition temperature, and typically 1.3 times, on 20 its λ was typically 1.5 times the value inferred from experiment, and a few metals that hardly superconduct, or don't, got transitions of up to 12 K."}, "notes": ["The mesh of phonons stands for a supercell 15 Å wide. The electrons' smearing of 0.4 eV, with which the phonons were calculated, can hide a weak charge-density wave. For the sums over the Fermi surface, the phonons and their coupling were interpolated onto a much denser mesh.", "Our own script gets the gap at 0 K, which is Δ and not 2Δ, from the isotropic transition by Mitrović's fit, the coherence length from that gap, and the penetration depth from λ and the plasma energy, as means over directions for a crystal without defects."], "caution": "Some of these results are doubtful; see the notes after them.", "values": {"electron_phonon_coupling_lambda": 1.61, "lambda_by_the_element_that_moves": {"La": 1.14, "S": 0.47}, "three_lowest_branches_share_of_lambda_percent": 17, "most_strongly_coupled_share_of_the_zone_that_gives_half_of_lambda_percent": 43, "superconducting_temperature_K": 16, "superconducting_temperature_at_other_mu_star_K": {"0.10": 18, "0.16": 14}, "superconducting_temperature_anisotropic_K": 17, "superconducting_temperature_by_mcmillans_formula_K": 15, "superconducting_temperature_by_allen_and_dynes_formula_K": 17, "superconducting_gap_meV": 3.1, "gap_spread_percent": 14, "london_penetration_depth_nm": 150, "coherence_length_nm": 4.9, "sommerfeld_coefficient_with_phonon_enhancement_mJ_per_K2_per_mol_of_formula_units": 49, "states_of_both_spins_at_fermi_level_per_eV_per_atom": 1.14, "plasma_energy_eV": 2.1, "root_mean_square_fermi_speed_1e6_m_per_s": 0.19, "coupling_weighted_logarithmic_mean_phonon_energy_meV": 12, "coupling_weighted_root_mean_square_phonon_energy_meV": 15, "lambda_times_mean_square_phonon_energy_meV2": 360, "phonon_energy_below_which_half_of_lambda_lies_meV": 10, "highest_phonon_energy_meV": 34}, "measured": ["The measured superconducting critical temperature is 8.25 K, by two different methods (Guthrie and Palmer, Physical Review, 1966).", "Measured: superconducting temperature 8.25 K (γ, Th3P4 type, stoichiometric composition).", "Measured: superconducting temperature 8.25 K (6.5e+21 carriers per cm³)."], "structure": {"cell": {"a": 8.758}, "sites": [["La", "12a", 0.375, 0, 0.25], ["S", "16c", 0.0746, 0.0746, 0.0746]], "relaxed_in": "r²SCAN", "starting_structure": "a measured one from the Crystallography Open Database"}, "ground_state": {"method": "r²SCAN", "program": "dft", "energy_above_hull_meV_per_atom": 25, "magnetic_order": "none"}, "notes_on_the_results": {"notes": ["The density of states is averaged over much less than 0.1 eV, and a mean over that range differs from it.", "The anisotropic transition temperature is from equations that let the gap vary over the Fermi surface, and follow the density of states away from the Fermi level. At a quarter of that temperature, the middle 90% of the states at the Fermi level have gaps of 2.97 to 3.43 meV, a spread of 14% of their mean.", "With an eighth of the points on the mesh for the Fermi surface, λ comes out 2% lower, and the transition 0.2 K lower. The density of states on the mesh for the Fermi surface is 4% above the converged one, so λ is probably about as much too high. The figure that is given for the states at the Fermi level is the converged one, and not the mesh's. The phonons' own mesh wasn't refined.", "Its λ is over 1.3, and one so large is often overstated. In our test, three compounds with one got about two to four times the λ that measurements give. The Fermi level lies on a narrow peak, where the density of states is 48% above its mean over about 0.2 eV either way. The smeared phonons don't feel that peak, and scattering would wash it out, so λ may be too high. Spin fluctuations are left out, and if they are strong here they would lower the transition, or remove it."]}, "run_times": {"this_property": ["r²SCAN single point, 2 runs (14 atoms): 5 s (3×3×3 k-mesh) and 17 s (7×7×7 k-mesh) on 4 vCPUs (AMD EPYC).", "r²SCAN relaxation (14 atoms, 5×5×5 k-mesh, 2 steps): 5 s on 16 vCPUs (AMD EPYC).", "r²SCAN DFPT electron–phonon coupling with its ground state, Boltzmann resistivity and Eliashberg equations (14 atoms, 4×4×4 k-mesh, 2×2×2 q-mesh, 12×12×12 fine k- and q-mesh): 25 min on 16 vCPUs (AMD EPYC).", "Together these used 6.8 vCPU-hours."]}}